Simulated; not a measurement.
{"formula": "CaY3Si8", "space_group": "P-4m2", "property": "relaxed structure and formation energy", "method": {"name": "r²SCAN", "program": "dft", "known_error": "On alloys and other crystals with few anions or none in our tests, it missed measured formation enthalpies by 0.05 eV per atom and volumes by 1.5% on average. Its competing phases and elements may have used any of our builds. Put on one zero, their energies agreed within 0.13 meV per atom in nine of ten, but about one magnetic run in fifty ended in another state."}, "notes": ["A learned potential took the relaxation's first steps, and DFT finished it. No distortion of lower symmetry was looked for, except any that an order of spins or orbitals brings, so the crystal may be unstable against one.", "The hull is built from a list of measured and predicted phases of these elements, in the same method. Most of those were relaxed by a learned potential and then loosely by DFT, which in a few left the potential's cell as it was.", "In our tests the cohesive energies of 22 transition metals missed by 0.4 eV per atom on average, and a compound carries its elements' errors in proportion.", "The states at the Fermi level are averaged over about 0.1 eV.", "A label such as Y1 counts that element's sites, in the structure's order.", "The formation energy is relative to fcc Ca, hcp Y (ferromagnetic in r²SCAN, unlike the real metal; the moments lower that metal by about 40 meV per Y atom) and diamond Si.", "Our list of phases has no other structure of this formula, so none was compared."], "values": {"formation_energy_eV_per_atom": -0.525, "energy_above_hull_meV_per_atom": 66, "cohesive_energy_eV_per_atom": 4.84, "band_gap_eV": 0.0, "states_at_fermi_level_per_eV_per_atom": 0.35, "unenhanced_sommerfeld_coefficient_mJ_per_K2_per_mol_of_atoms": 0.81, "density_g_per_cm3": 3.74, "volume_Å3_per_atom": 19.66, "magnetic_order": "none", "dimensions_of_bonding": 3, "is_polar": false, "nearest_neighbours_Å": {"Si–Si": 2.28, "Y–Si": 3.02, "Ca–Si": 3.04}, "neighbours": {"Ca": "12 Si (4 at 3.04 and 8 at 3.20 Å)", "Y1 and Y2": "12 Si at 3.02 to 3.20 Å", "Si1 and Si3": "3 Si at 2.28 to 2.34 Å and 6 Y at 3.02 to 3.20 Å", "Si2": "3 Si (1 at 2.32 and 2 at 2.35 Å), 2 Y at 3.02 Å and 4 Ca at 3.20 Å", "Si4": "3 Si (1 at 2.28 and 2 at 2.35 Å), 2 Ca at 3.04 Å and 4 Y at 3.19 Å"}, "shortest_distances_of_other_pairs_Å": {"Y–Y": 3.93, "Ca–Y": 3.93}, "lowest_mixture_of_other_formulas": [{"formula": "Y3Si5", "space_group": "P-62c", "share_of_atoms": 0.667, "formation_energy_eV_per_atom": -0.725, "structure_is_from": "our own calculations"}, {"formula": "CaSi2", "space_group": "R-3m", "share_of_atoms": 0.25, "formation_energy_eV_per_atom": -0.431, "structure_is_from": "the Materials Project"}, {"formula": "Si", "share_of_atoms": 0.083}], "energy_above_that_mixture_meV_per_atom": 66}, "structure": {"cell": {"a": 4.217, "c": 13.266}, "sites": [["Ca", "1a", 0, 0, 0], ["Y", "1c", 0.5, 0.5, 0.5], ["Y", "2g", 0, 0.5, 0.2504], ["Si", "2e", 0, 0, 0.4139], ["Si", "2f", 0.5, 0.5, 0.0874], ["Si", "2g", 0, 0.5, 0.6631], ["Si", "2g", 0, 0.5, 0.8347]], "relaxed_in": "r²SCAN", "before_relaxation": {"source": "a guess, made by putting other elements into another crystal's structure, and relaxing or resizing it with learned potentials", "space_group": "P-4m2", "cell": {"a": 4.178, "c": 13.542}, "sites": [["Ca", "1a", 0, 0, 0], ["Y", "1c", 0.5, 0.5, 0.5], ["Y", "2g", 0, 0.5, 0.25], ["Si", "2e", 0, 0, 0.4152], ["Si", "2f", 0.5, 0.5, 0.0855], ["Si", "2g", 0, 0.5, 0.6642], ["Si", "2g", 0, 0.5, 0.8334]]}}, "notes_on_the_results": {"notes": ["The relaxed crystal is itself among the listed phases, one built by analogy with a form of CaLa₃Si₈.", "No lower state came from starting with parallel or opposed spins."]}, "run_times": {"relaxation_and_ground_state": ["The learned potential PET-MAD, first guess at the structure, which DFT may not use (12 atoms): 13 s on 4 vCPUs (AMD EPYC).", "r²SCAN single point, 6 runs (12 atoms): from 9 s (144 k-points, light settings) to 21 s (392 k-points) on 4 vCPUs (Intel Xeon), summing to 1.7 min.", "r²SCAN single point, 4 runs (24 atoms, 72 k-points, spin-polarised, light settings): 7 to 20 s each on 16 vCPUs, summing to 49 s.", "r²SCAN relaxation (12 atoms, 243 k-points, 8 steps): 11 s on 16 vCPUs (AMD EPYC).", "r²SCAN single point with band energies (12 atoms, 196 k-points, bands at 111 k-points): 8 s on 16 vCPUs (AMD EPYC).", "Together these used 26 vCPU-minutes."]}}